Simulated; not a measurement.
{"formula": "FeSi2", "space_group": "Cmce", "property": "Seebeck coefficient against doping and temperature", "of": {"carriers": "holes"}, "method": {"name": "Boltzmann equation at a constant relaxation time, on r²SCAN's bands with spin–orbit coupling", "program": "The DFT code and BoltzTraP2 26.3.1", "known_error": "In our tests on 18 doped crystals with gaps under 1 eV in r²SCAN, it missed 76 measured coefficients by 24 μV/K in the median, and nine in ten by under 100."}, "notes": ["BoltzTraP2 interpolated the bands from 175 k-points that symmetry leaves distinct, and misses further points near the edges by about 2 meV.", "In an intermetallic compound of a transition metal, HSE06 can make the gap far too wide.", "Each mass is that of one parabolic band with as many holes and the same conductivity or Seebeck coefficient. Those are of the holes alone, and count the undoped crystal's own among them.", "The values without an axis are for grains of all orientations side by side.", "While one sign of carrier conducts, the coefficient depends on how the relaxation time changes with energy, and not on its length. The second set of values has scattering in proportion to the density of states, which in doped crystals missed measurements by more, nearly always falling short, and sometimes had the wrong sign.", "Doping only moves the Fermi level in the static crystal's bands, which is crude at 10²¹ per cm³. Phonon drag and polarons are left out, and whether the crystal can be so doped or so heated isn't calculated.", "The remaining notes are on the crystal's structure and ground state.", "In an intermetallic compound, boride, carbide or silicide of a transition metal, the gap in r²SCAN can be too wide as well as too narrow."], "caution": "Some of these results are doubtful; see the notes after them.", "values": {"net_doping_per_cm3": [1e+18, 1e+19, 1e+20, 1e+21], "seebeck_coefficient_microvolt_per_K": {"300 K": [401, 235, 143, 70], "600 K": [625, 431, 257, 122], "900 K": [363, 508, 340, 170]}, "seebeck_coefficient_with_scattering_by_density_of_states_microvolt_per_K": {"300 K": [284, 102, -23, -35], "600 K": [454, 258, 79, -31], "900 K": [473, 365, 176, 13]}, "seebeck_coefficient_by_axis_microvolt_per_K": {"a": {"300 K": [394, 228, 141, 58], "600 K": [616, 422, 249, 111], "900 K": [457, 508, 331, 161]}, "b": {"300 K": [417, 252, 156, 76], "600 K": [642, 447, 270, 124], "900 K": [322, 509, 344, 168]}, "c": {"300 K": [392, 224, 126, 74], "600 K": [614, 420, 249, 132], "900 K": [320, 508, 346, 185]}}, "conductivity_over_relaxation_time_1e18_per_ohm_m_s": {"300 K": [0.068, 0.6, 3.9, 20], "600 K": [0.027, 0.27, 2.3, 14], "900 K": [0.044, 0.14, 1.3, 9.7]}, "conductivity_over_relaxation_time_by_axis_1e18_per_ohm_m_s": {"a": {"300 K": [0.076, 0.66, 4.0, 20], "600 K": [0.028, 0.28, 2.4, 14], "900 K": [0.04, 0.14, 1.3, 9.3]}, "b": {"300 K": [0.068, 0.61, 4.4, 26], "600 K": [0.031, 0.31, 2.8, 18], "900 K": [0.056, 0.18, 1.6, 12]}, "c": {"300 K": [0.062, 0.54, 3.2, 13], "600 K": [0.022, 0.21, 1.8, 10], "900 K": [0.036, 0.11, 1.0, 7.6]}}, "undoped_seebeck_coefficient_microvolt_per_K": {"600 K": 532, "900 K": 254}, "undoped_seebeck_coefficient_with_scattering_by_density_of_states_microvolt_per_K": {"600 K": 736, "900 K": 486}, "undoped_seebeck_coefficient_by_axis_microvolt_per_K": {"a": {"600 K": 678, "900 K": 385}, "b": {"600 K": 455, "900 K": 202}, "c": {"600 K": 479, "900 K": 198}}, "undoped_conductivity_over_relaxation_time_1e18_per_ohm_m_s": {"600 K": 0.0011, "900 K": 0.039}, "undoped_conductivity_over_relaxation_time_by_axis_1e18_per_ohm_m_s": {"a": {"600 K": 0.0011, "900 K": 0.034}, "b": {"600 K": 0.0014, "900 K": 0.05}, "c": {"600 K": 0.00095, "900 K": 0.032}}, "undoped_carriers_of_each_sign_per_cm3": {"600 K": 3.4e+16, "900 K": 2e+18}, "fermi_level_below_the_valence_band_top_eV": {"300 K": [-0.04, 0.02, 0.1, 0.22], "600 K": [-0.21, -0.09, 0.03, 0.18], "900 K": [-0.36, -0.26, -0.08, 0.12]}, "conductivity_mass_in_electron_masses": {"300 K": [0.41, 0.47, 0.73, 1.4], "600 K": [1.0, 1.1, 1.2, 2.0], "900 K": [2.1, 2.1, 2.2, 2.9]}, "seebeck_mass_in_electron_masses": {"300 K": [0.49, 0.6, 1.2, 2.4], "600 K": [1.4, 1.4, 1.7, 2.3], "900 K": [2.1, 2.1, 2.2, 2.5]}, "highest_power_factor_over_relaxation_time_1e10_W_per_m_K2_s": {"300 K": 10, "600 K": 22, "900 K": 28}, "doping_at_that_power_factor_per_cm3": {"300 K": 6e+20, "600 K": 6e+20, "900 K": 9e+20}, "seebeck_coefficient_at_that_power_factor_microvolt_per_K": {"300 K": 84, "600 K": 151, "900 K": 175}, "with_a_coefficient_of_at_least_100_microvolt_per_K": {"highest_power_factor_over_relaxation_time_1e10_W_per_m_K2_s": {"300 K": 9.8}, "doping_at_that_power_factor_per_cm3": {"300 K": 3e+20}, "seebeck_coefficient_at_that_power_factor_microvolt_per_K": {"300 K": 100}}, "gap_of_these_bands_eV": 0.95}, "structure": {"cell": {"a": 9.815, "b": 7.704, "c": 7.755}, "sites": [["Fe", "8d", 0.2168, 0, 0], ["Fe", "8f", 0, 0.1932, 0.1878], ["Si", "16g", 0.1267, 0.0444, 0.727], ["Si", "16g", 0.1282, 0.2265, 0.4506]], "relaxed_in": "r²SCAN", "starting_structure": "a measured one from the Crystallography Open Database"}, "ground_state": {"method": "r²SCAN", "program": "dft", "energy_above_hull_meV_per_atom": 0, "magnetic_order": "none"}, "notes_on_the_results": {"notes": ["The undoped crystal's own electrons and holes change the coefficient by 10 μV/K or more up to 10¹⁹ per cm³ at 900 K, and the second set's often at heavier doping and lower temperature too. Those values hang on the gap, and on giving electrons and holes the same relaxation time. HSE06 gives these bands a gap of 1.60 eV.", "The bands have a gap of 0.95 eV, against a gap of 0.95 eV without spin–orbit coupling.", "Within 0.3 eV of their top, the valence bands have maxima at the zone-boundary point k = (1, 0, 0) (one valley), at a point near k = (0, 0, 0.27) (2 valleys, 0.09 eV lower), at a point near k = (0.53, 0.3, 0) (4 valleys, 0.19 eV lower) and at the zone-boundary point k = (1, 0, 0) (one valley, 0.28 eV lower). Here k is in the reciprocal axes of the conventional cell. Valleys with a barrier of under 15 meV between them count as one.", "The undoped values hang on the gap, and the coefficient above all on the assumption that electrons and holes have the same relaxation time. At 600 K they hold only for a perfect crystal, since a real one's defects can outnumber so few carriers. At 600 K the coefficient can be tens of μV/K off, since the sums count no state over 18 kT from the Fermi level. At 300 K the gap is too wide for the sums to give them.", "The highest power factor is sought among the dopings of 10¹⁷ to 10²¹ per cm³ that give the coefficient the carriers' own sign, and leave the Fermi level within 0.5 eV of the gap. At 300 K its coefficient is under 100 μV/K in size, so the carriers' own conduction of heat would leave a poor thermoelectric."]}, "run_times": {"this_property": ["r²SCAN+SOC single point with band energies, 3 runs (24 atoms, 60 k-points): from 37 s (bands at 32 k-points) to 91 s (bands at 131 k-points) on 16 vCPUs (AMD EPYC), summing to 2.9 min.", "BoltzTraP2, band interpolation and Boltzmann transport (24 atoms, 24 bands, 175 irreducible k-points): 9 s on 4 vCPUs (AMD EPYC).", "BoltzTraP2, band interpolation and search for valleys (24 atoms, 24 bands, 175 irreducible k-points): 4 s on 4 vCPUs (AMD EPYC).", "Together these used 47 vCPU-minutes."]}}